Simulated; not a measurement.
{"formula": "MgZrAu2Ga2", "space_group": "P-6m2", "property": "optical response and colour of a metal", "method": {"name": "r²SCAN", "program": "dft", "known_error": "In our tests on 21 metals, its reflectance near 633 nm missed the measured one by 4 percentage points in the median, but by 19 to 28 in copper, TiN and AuAl₂, and in an earlier test by 38 in VN."}, "notes": ["The spectrum is that of independent particles, without local fields or spin–orbit coupling. The free electrons' damping isn't calculated, but taken as 0.1 eV. The transitions between bands are smeared by 0.1 eV, and their lifetimes, which would smooth peaks and dips, are left out.", "A reflectance is a flat surface's at normal incidence, and the colour is that of its mirror reflection in daylight. They and ε are means over polarisations. The film is free-standing and has that mean ε, and the sunlight is AM1.5G. The sphere is far smaller than the wavelength, and a value for a range is a mean over photon energy. The dip is the lowest clear local minimum from 390 to 750 nm, and its place is only rough.", "r²SCAN puts the filled d bands of Au too high, so any transitions from them begin too low, in a true metal by some tenths of an eV.", "The lowest plasmon is taken as the first energy at which ε₁ rises through zero with an ε₂ under 2, or under 5 if that zero is sharp. The strongest peak of energy loss can lie far higher. Over 8 eV ε₁ often grazes zero, so the plasmon can be many eV wide, and another zero could have counted. Its energy hasn't been tested against measurement."], "values": {"unscreened_plasma_energy_of_free_electrons_eV": 4.41, "polarisation_of_plasmon_and_onset": "none, as they are those of the mean ε", "lowest_plasmon_eV": 13.82, "interband_onset_eV": null, "reflectance_percent": {"450 nm": 49, "550 nm": 44, "633 nm": 49, "650 nm": 50}, "permittivity_at_633_nm": {"ε1": 1.3, "ε2": 17}, "dip_in_reflectance": {"wavelength_nm": 520, "reflectance_percent": 43}, "interband_ε2": {"0.5 eV": 17, "0.75 eV": 32, "1 eV": 31, "1.25 eV": 19, "1.5 eV": 21, "2 eV": 16, "3 eV": 17, "5 eV": 8.9}, "colour_CIELAB": {"L*": 73, "a*": 6, "b*": -3, "C*": 6}, "sunlight_absorbed_by_an_opaque_piece_percent": 47, "daylight_through_a_10_nm_film_percent": 30, "width_of_hyperbolic_range_eV": 0.0, "absorption_of_a_small_sphere_in_water_um2_per_um3": {"400 to 700 nm": 14, "700 to 1350 nm": 6.1}, "mean_interband_ε2_from_800_to_2500_nm": 25}, "structure": {"cell": {"a": 4.403, "c": 6.486}, "sites": [["Mg", "1a", 0, 0, 0], ["Zr", "1b", 0, 0, 0.5], ["Au", "2h", "1/3", "2/3", 0.2404], ["Ga", "2i", "2/3", "1/3", 0.2861]], "relaxed_in": "r²SCAN", "starting_structure": "a calculated one, made by putting other elements into a structure from the Materials Project or the Crystallography Open Database and relaxing it with the learned potential PET-OMat"}, "ground_state": {"method": "r²SCAN", "program": "dft", "energy_above_hull_meV_per_atom": 8, "magnetic_order": "none"}, "notes_on_the_results": {"notes": ["The mean ε₁ first rises through zero at 0.67 eV, but with an ε₂ of 27 that is too damped to count as a plasmon. The lowest zero that is sharp, or has little loss, is the plasmon at 13.82 eV.", "Up to 8 eV, the mean ε₂ of the transitions between bands has local peaks of 43 at 0.9 eV and 17 at 3.0 eV. It is already over 1 at 0.3 eV, the lowest energy that is looked at, so no onset is given. A clear window, in which it stays under 1 just above the plasmon, is looked for only where the plasmon lies under 5 eV.", "At 633 nm, depending on the polarisation, it reflects 48% across c and 51% along c, a contrast of 3 points.", "The absorption of a small sphere of it in water has no strong, clear peak between 0.5 and 5 eV, but rises to 59 μm² per μm³ by 5 eV. The sphere's plasmon needs ε₁ near −3.5 and a small ε₂.", "From 2.49 eV to 3.21 eV, ε₁ is negative for one polarisation and positive for another, and that is the widest of several such stretches. But to count as hyperbolic it has to be larger in size than ε₂ in both, and no such range is 0.05 eV wide. Within that stretch it comes nearest at 2.80 eV, where ε is 9.5 + 18i across c and −4.5 + 13i along c."]}, "run_times": {"this_property": ["r²SCAN single point with independent-particle optics (6 atoms, 700 k-points, 82 bands, k·p interpolation between the k-points): 56 s on 4 vCPUs (AMD EPYC)."]}}